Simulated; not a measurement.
{"fragment": "CH3CHCHCH2", "formula": "C4H7", "face": "Rh(100)", "about": "Part of a network of reactions for the thermal atomic layer deposition of Rh on itself. The slab was cut from the crystal at rev-vdW-DF2's lattice (a = 3.811 Å), and is 7.6 Å thick, with its lowest 60% of atoms held. In rev-vdW-DF2 its surface energy is 14% above that of the lowest face that was tried, (111). In rev-vdW-DF2's tests of this slab with Cl, CO and an adatom, a finer k-mesh than the energies' moved an energy of adsorption by up to 0.01 eV (0.6%), a wider cell (where the site was the same) by 0.007 eV (0.4%), and more held layers by 0.02 eV (1.1%), where the percentages are of those energies' mean size.", "method": "Plane-wave PAW DFT. rev-vdW-DF2 made the structures and vibrations, from starts that learned potentials proposed, and r²SCAN+rVV10, optB88-vdW and RPBE are single points on those structures. optB88-vdW is close kin to rev-vdW-DF2, so their agreement shows little, and RPBE has no dispersion, so it binds large fragments too weakly. A star marks what is adsorbed. Each fragment is alone in its cell on a clean face, where a film that grows is crowded and rough. Energies are electronic, with no zero-point energy unless they say so. The slab is Rh80, with its lowest 48 atoms held, in a cell of 1.16 nm² by 25 Å, with a dipole correction. Its k-mesh is 2×2 shifted for structures and 3×3 for energies, which are extrapolated from a Gaussian smearing of 0.2 eV. Each energy had a search for lower electronic states. rev-vdW-DF2's also tested for a magnet, and the other methods have spin only where it found one. Free molecules and solids were relaxed in rev-vdW-DF2 too, in cells and meshes of their own, and each method has one cutoff for them and the slab. Atoms count as bonded within 1.22 times the sum of their covalent radii plus 0.1 Å, and hollows of different stacking aren't told apart. Wavenumbers are with the slab held still, so by the reduced mass the stretch of a bond to one of its atoms is too low, by up to about half where that atom is much the lighter.", "search": "The learned potential PET-MAD relaxed 112 starts, which were made by docking it at random sites. It then tried 64 changes to the lowest. Another learned potential relaxed 144 more starts. DFT relaxed 5 of the proposed structures.", "known_errors": ["Against 9 binding energies of H, O and small molecules on Ru, Rh and Ir, derived from measurements, the mean absolute error was 0.33 eV (29% of the mean size) in rev-vdW-DF2, 0.49 (43%) in r²SCAN+rVV10, 0.33 (29%) in optB88-vdW and 0.29 (25%) in RPBE. In rev-vdW-DF2, all of them were too strong. RPBE's error is mostly that of NH₃ and two alkanes, which it binds too weakly or not at all. In rev-vdW-DF2, 7 differences between them of over 0.2 eV (0.61 on average) were 25% off, and 100% had the right sign. So rev-vdW-DF2 missed our pass mark (0.2 eV and 25%, with differences under 50% off and 85% right in sign). Trends between faces are barely tested. No measured case had a halogen, a precursor or a large ligand, or was on Mo or a compound.", "A random 75 early fragments were searched again, about three times as hard and from another seed. In rev-vdW-DF2 that found a state over 0.1 eV lower (3% of a mean formation energy) in 6 of them, by at most 0.8 eV. The larger ones among them had had about 50 to 65 starts on PET-MAD, where later ones have 112."], "first_starts_that_became_something_else_on_PET-MAD": {"CH3CHCHCH* + H*": 5, "CH3CH(CH)CH2*": 2, "CH3CHCCH2* + H*": 2, "CH3CCHCH2* + H*": 1}, "formation_energy_eV": {"reaction": "4 CH4(g) → CH3CHCHCH2* + 4.5 H2(g)", "rev-vdW-DF2": 1.96, "r²SCAN+rVV10": 2.1, "optB88-vdW": 1.95, "RPBE": 3.54, "range": "1.59 eV, 67% of their mean size (0.15 eV without RPBE)", "signs": "agree"}, "in_rev-vdW-DF2": {"bonded": "C to 1 Rh (×3)", "bonds_to_the_slab_Å": {"C1–Rh(s)": [2.1], "C4–Rh(s)": [2.32], "C6–Rh(s)": [2.15]}, "own_bonds_Å": {"C1–C4": 1.45, "C4–C6": 1.43, "C6–C8": 1.5}, "bader_charge_e": -0.07, "bader_charges_e": {"C1": -0.1, "C4": -0.08, "C6": -0.07, "C8": 0.02}, "work_function_eV": {"clean": 5.37, "with_it": 4.71}, "d_band_centre_of_the_bonded_atoms_when_clean_eV": -1.69, "largest_move_of_a_slab_atom_Å": 0.14, "wavenumbers_cm-1": "55 59 83 171 214 287 301 393 461 474 661 818 854 901 928 972 994 1075 1145 1194 1265 1346 1390 1399 1417 1449 2842 2920 2929 2952 2996 3003 3042", "poses_and_their_eV_above_it_on_the_structures_mesh": [["C to 1 Rh (×3)", 0.0], ["C to 2 Rh; C to 1 Rh (×2)", 0.02]], "structure_Å": "C1 0.00 0.00 2.14; H2 0.66 -0.76 2.57; H3 -1.06 -0.13 2.42; C4 0.50 1.36 2.18; H5 1.57 1.48 2.38; C6 -0.31 2.53 2.24; H7 -1.39 2.36 2.35; C8 0.20 3.79 2.89; H9 -0.06 3.80 3.96; H10 1.29 3.88 2.79; H11 -0.27 4.69 2.45; Rh(s) 0.16 -0.29 0.06; Rh(s) 0.16 2.42 0.14"}, "run_times": ["a search for a fragment's poses with the learned potential PET-MAD (91 atoms): 801 s on 16 vCPUs (Intel Xeon).", "relaxations with a learned potential, and not DFT (91 atoms): 23 s on one shared H100.", "rev-vdW-DF2 relaxation of a slab, 6 runs (80 to 91 atoms): 67 to 707 s each on 16 vCPUs (AMD EPYC, Intel Xeon).", "rev-vdW-DF2 single point on a slab, with a search for lower electronic states, 4 runs (80 to 91 atoms): 36 to 1,109 s each on 16 vCPUs (AMD EPYC, Intel Xeon).", "r²SCAN+rVV10 single point on a slab, with a search for lower electronic states, 2 runs (80 to 91 atoms): 157 to 226 s each on 16 vCPUs (AMD EPYC).", "optB88-vdW single point on a slab, with a search for lower electronic states, 2 runs (80 to 91 atoms): 118 to 129 s each on 16 vCPUs (AMD EPYC, Intel Xeon).", "RPBE single point on a slab, with a search for lower electronic states, 2 runs (80 to 91 atoms): 76 to 153 s each on 16 vCPUs (AMD EPYC, Intel Xeon).", "rev-vdW-DF2 force constants of an adsorbate by finite differences in the DFT code, 2 runs (91 atoms): 751 to 777 s each on 16 vCPUs (AMD EPYC)."]}